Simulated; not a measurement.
{"material": "Pb(001) on MoSi₂(110) (molybdenum disilicide structure)", "family": "metal films on silicides and a germanide", "design": {"metal": "Pb(001)", "substrate": "MoSi2(110)"}, "interface": "Pb(001) on MoSi₂(110) (molybdenum disilicide structure)", "metal_structure": "fcc", "model": "A clean film on a clean face, at 0 K. It is strained to a common cell with at least six of its atoms to a layer, and never to a smaller one or a multiple of that, even where the two lattices match, so it usually meets the face at many different sites. The work of adhesion is the work to part them, or twice the metal's surface energy if that is less. The contact angle follows from it by the Young–Dupré equation.", "method": "r²SCAN+rVV10 with PAW at 450 eV, in the DFT code. The learned potential PET-MAD searched for the face's reconstruction and the film's placing, and DFT relaxed the lowest that it found, with the ceramic's lower half held and the film's outer layers rigid. There is no dipole correction. Each material's crystal and surface energy, and an insulator's band edges, were calculated once beforehand, and aren't among this design's timed runs.", "check_against_measurements": {"summary": "No measurement of wetting was found for these crystals, so the values are unchecked. On insulating oxides and halides, the same method's changes were 0.73 J/m² off, against 0.84 for predicting none.", "properties": {}}, "work_of_adhesion_J_per_m2": 0.93, "work_to_part_J_per_m2": 1.41, "work_to_part_before_sides_relax_J_per_m2": 1.63, "work_to_part_by_PET_MAD_J_per_m2": 1.13, "given_back_as_sides_relax_J_per_m2": {"film": 0.18, "ceramic": 0.04}, "contact_angle_degrees": 0, "metal_surface_energy_J_per_m2": 0.47, "ceramic_surface_energy_mean_of_both_faces_J_per_m2": 2.56, "first_layer_above_highest_ceramic_atom_angstrom": 2.58, "first_layer_to_nearest_ceramic_atom": {"Pb–Mo": {"least_angstrom": 2.79, "mean_angstrom": 3.08, "film_atoms": 12, "film_atoms_near_the_least": 7, "near_means_within_angstrom": 0.35}, "Pb–Si": {"least_angstrom": 2.78, "mean_angstrom": 3.03, "film_atoms": 12, "film_atoms_near_the_least": 10, "near_means_within_angstrom": 0.35}}, "in_the_top_angstrom_of_a_cell_of_the_bare_face": "2 Si and 1 Mo", "area_angstrom2": 141.3, "film_principal_strains": [0.0255, -0.0646], "angle_as_laid_between_film_shortest_in_plane_bond_and_face_shortest_repeat_degrees": 5.2, "k_mesh": [3, 2, 1], "crystals": ["MoSi₂ is indexed in I4/mmm, with a = 3.197 Å, c = 7.811 Å, as DFT relaxed it. It started from the Crystallography Open Database's entry 1010282, which PET-MAD relaxed first."], "structure_relaxed_by_PET_MAD": {"cell_angstrom": [[-0.016, 7.826, 0.0], [-18.05, 0.0, 0.0], [0.0, 0.0, 28.359]], "elements": ["Mo", "Mo", "Mo", "Mo", "Mo", "Mo", "Mo", "Mo", "Si", "Si", "Si", "Si", "Si", "Si", "Si", "Si", "Si", "Si", "Si", "Si", "Si", "Si", "Si", "Si", "Mo", "Mo", "Mo", "Mo", "Mo", "Mo", "Mo", "Mo", "Si", "Si", "Si", "Si", "Si", "Si", "Si", "Si", "Si", "Si", "Si", "Si", "Si", "Si", "Si", "Si", "Mo", "Mo", "Mo", "Mo", "Mo", "Mo", "Mo", "Mo", "Si", "Si", "Si", "Si", "Si", "Si", "Si", "Si", "Si", "Si", "Si", "Si", "Si", "Si", "Si", "Si", "Mo", "Mo", "Mo", "Mo", "Mo", "Mo", "Mo", "Mo", "Si", "Si", "Si", "Si", "Si", "Si", "Si", "Si", "Si", "Si", "Si", "Si", "Si", "Si", "Si", "Si", "Pb", "Pb", "Pb", "Pb", "Pb", "Pb", "Pb", "Pb", "Pb", "Pb", "Pb", "Pb", "Pb", "Pb", "Pb", "Pb", "Pb", "Pb", "Pb", "Pb", "Pb", "Pb", "Pb", "Pb", "Pb", "Pb", "Pb", "Pb", "Pb", "Pb", "Pb", "Pb", "Pb", "Pb", "Pb", "Pb", "Pb", "Pb", "Pb", "Pb", "Pb", "Pb", "Pb", "Pb", "Pb", "Pb", "Pb", "Pb"], "positions_angstrom": [[-12.42, 5.869, 5.577], [-10.156, 1.956, 5.577], [-7.908, 5.869, 5.577], [-5.643, 1.956, 5.577], [-3.395, 5.869, 5.577], [-1.13, 1.956, 5.577], [-16.933, 5.869, 5.577], [-14.668, 1.956, 5.577], [-10.152, 7.182, 5.5], [-7.888, 3.269, 5.5], [-5.64, 7.182, 5.5], [-3.375, 3.269, 5.5], [-1.127, 7.182, 5.5], [-16.913, 3.269, 5.5], [-14.665, 7.182, 5.5], [-12.4, 3.269, 5.5], [-14.69, 4.557, 5.5], [-12.426, 0.644, 5.5], [-10.178, 4.557, 5.5], [-7.913, 0.644, 5.5], [-5.665, 4.557, 5.5], [-3.401, 0.644, 5.5], [-1.153, 4.557, 5.5], [-16.938, 0.644, 5.5], [-15.802, 3.913, 7.746], [-13.538, 0.0, 7.746], [-11.29, 3.913, 7.746], [-9.025, 0.0, 7.746], [-6.777, 3.913, 7.746], [-4.513, 0.0, 7.746], [-2.264, 3.913, 7.746], [0.0, 0.0, 7.746], [-13.536, 5.224, 7.746], [-11.271, 1.312, 7.746], [-9.023, 5.224, 7.746], [-6.759, 1.312, 7.746], [-4.511, 5.224, 7.746], [-2.246, 1.312, 7.746], [-18.048, 5.224, 7.746], [-15.784, 1.312, 7.746], [-11.308, 6.514, 7.746], [-9.044, 2.601, 7.746], [-6.796, 6.514, 7.746], [-4.531, 2.601, 7.746], [-2.283, 6.514, 7.746], [-0.018, 2.601, 7.746], [-15.821, 6.514, 7.746], [-13.556, 2.601, 7.746], [-12.424, 5.872, 10.0], [-10.157, 1.956, 10.002], [-7.908, 5.87, 10.021], [-5.646, 1.95, 10.009], [-3.398, 5.865, 9.996], [-1.131, 1.956, 10.009], [-16.939, 5.871, 10.019], [-14.674, 1.962, 10.006], [-10.156, 7.187, 10.031], [-7.885, 3.271, 10.019], [-5.64, 7.177, 10.002], [-3.382, 3.264, 10.008], [-1.122, 7.189, 10.016], [-16.907, 3.273, 10.01], [-14.664, 7.184, 10.002], [-12.412, 3.272, 10.014], [-14.691, 4.559, 10.042], [-12.417, 0.651, 10.015], [-10.179, 4.564, 10.007], [-7.916, 0.645, 10.013], [-5.669, 4.549, 10.023], [-3.395, 0.642, 10.003], [-1.159, 4.553, 9.99], [-16.94, 0.644, 10.024], [-15.808, 3.924, 12.25], [-13.545, 7.831, 12.202], [-11.303, 3.92, 12.201], [-9.038, 7.832, 12.243], [-6.78, 3.909, 12.242], [-4.51, 7.82, 12.202], [-2.274, 3.892, 12.202], [-18.065, 7.811, 12.238], [-13.52, 5.247, 12.266], [-11.273, 1.321, 12.257], [-9.044, 5.224, 12.246], [-6.746, 1.291, 12.221], [-4.522, 5.254, 12.22], [-2.255, 1.316, 12.232], [-18.082, 5.188, 12.189], [-15.763, 1.301, 12.221], [-11.321, 6.511, 12.258], [-9.075, 2.641, 12.202], [-6.777, 6.531, 12.232], [-4.523, 2.571, 12.236], [-2.265, 6.464, 12.19], [-0.004, 2.601, 12.209], [-15.786, 6.536, 12.239], [-13.552, 2.599, 12.26], [-2.285, 7.456, 14.836], [-4.263, 4.012, 14.857], [-5.334, 0.655, 14.997], [-7.216, 5.471, 14.958], [-8.191, 2.083, 14.859], [-10.053, 7.035, 15.051], [-11.274, 3.665, 15.044], [-13.279, 7.779, 15.056], [-14.49, 4.298, 15.064], [-16.401, 1.41, 15.004], [-17.316, 5.877, 14.832], [-1.227, 2.888, 14.932], [-0.285, 0.401, 17.779], [-1.791, 5.074, 17.504], [-3.271, 1.805, 17.504], [-4.816, 6.33, 17.545], [-6.279, 3.143, 17.742], [-7.827, 7.766, 17.732], [-9.223, 4.56, 17.544], [-10.771, 1.418, 17.396], [-12.308, 5.726, 17.564], [-13.903, 2.166, 17.531], [-15.405, 6.8, 17.493], [-16.866, 3.629, 17.71], [-2.568, 7.329, 20.382], [-4.065, 4.068, 20.382], [-5.562, 0.808, 20.382], [-7.076, 5.373, 20.382], [-8.574, 2.112, 20.382], [-10.087, 6.677, 20.382], [-11.585, 3.416, 20.382], [-13.098, 7.981, 20.382], [-14.596, 4.721, 20.382], [-16.093, 1.46, 20.382], [-17.607, 6.025, 20.382], [-1.054, 2.764, 20.382], [-0.297, 0.482, 22.859], [-1.811, 5.047, 22.859], [-3.308, 1.786, 22.859], [-4.822, 6.351, 22.859], [-6.319, 3.09, 22.859], [-7.833, 7.655, 22.859], [-9.33, 4.394, 22.859], [-10.828, 1.134, 22.859], [-12.342, 5.699, 22.859], [-13.839, 2.438, 22.859], [-15.353, 7.003, 22.859], [-16.85, 3.742, 22.859]]}, "structure_relaxed_by_DFT": {"cell_angstrom": [[-0.016, 7.826, 0.0], [-18.05, 0.0, 0.0], [0.0, 0.0, 28.359]], "elements": ["Mo", "Mo", "Mo", "Mo", "Mo", "Mo", "Mo", "Mo", "Si", "Si", "Si", "Si", "Si", "Si", "Si", "Si", "Si", "Si", "Si", "Si", "Si", "Si", "Si", "Si", "Mo", "Mo", "Mo", "Mo", "Mo", "Mo", "Mo", "Mo", "Si", "Si", "Si", "Si", "Si", "Si", "Si", "Si", "Si", "Si", "Si", "Si", "Si", "Si", "Si", "Si", "Mo", "Mo", "Mo", "Mo", "Mo", "Mo", "Mo", "Mo", "Si", "Si", "Si", "Si", "Si", "Si", "Si", "Si", "Si", "Si", "Si", "Si", "Si", "Si", "Si", "Si", "Mo", "Mo", "Mo", "Mo", "Mo", "Mo", "Mo", "Mo", "Si", "Si", "Si", "Si", "Si", "Si", "Si", "Si", "Si", "Si", "Si", "Si", "Si", "Si", "Si", "Si", "Pb", "Pb", "Pb", "Pb", "Pb", "Pb", "Pb", "Pb", "Pb", "Pb", "Pb", "Pb", "Pb", "Pb", "Pb", "Pb", "Pb", "Pb", "Pb", "Pb", "Pb", "Pb", "Pb", "Pb", "Pb", "Pb", "Pb", "Pb", "Pb", "Pb", "Pb", "Pb", "Pb", "Pb", "Pb", "Pb", "Pb", "Pb", "Pb", "Pb", "Pb", "Pb", "Pb", "Pb", "Pb", "Pb", "Pb", "Pb"], "positions_angstrom": [[-12.42, 5.869, 5.577], [-10.156, 1.956, 5.577], [-7.908, 5.869, 5.577], [-5.643, 1.956, 5.577], [-3.395, 5.869, 5.577], [-1.13, 1.956, 5.577], [-16.933, 5.869, 5.577], [-14.668, 1.956, 5.577], [-10.152, 7.182, 5.5], [-7.888, 3.269, 5.5], [-5.64, 7.182, 5.5], [-3.375, 3.269, 5.5], [-1.127, 7.182, 5.5], [-16.913, 3.269, 5.5], [-14.665, 7.182, 5.5], [-12.4, 3.269, 5.5], [-14.69, 4.557, 5.5], [-12.426, 0.644, 5.5], [-10.178, 4.557, 5.5], [-7.913, 0.644, 5.5], [-5.665, 4.557, 5.5], [-3.401, 0.644, 5.5], [-1.153, 4.557, 5.5], [-16.938, 0.644, 5.5], [-15.802, 3.913, 7.746], [-13.538, 0.0, 7.746], [-11.29, 3.913, 7.746], [-9.025, 0.0, 7.746], [-6.777, 3.913, 7.746], [-4.513, 0.0, 7.746], [-2.264, 3.913, 7.746], [0.0, 0.0, 7.746], [-13.536, 5.224, 7.746], [-11.271, 1.312, 7.746], [-9.023, 5.224, 7.746], [-6.759, 1.312, 7.746], [-4.511, 5.224, 7.746], [-2.246, 1.312, 7.746], [-18.048, 5.224, 7.746], [-15.784, 1.312, 7.746], [-11.308, 6.514, 7.746], [-9.044, 2.601, 7.746], [-6.796, 6.514, 7.746], [-4.531, 2.601, 7.746], [-2.283, 6.514, 7.746], [-0.018, 2.601, 7.746], [-15.821, 6.514, 7.746], [-13.556, 2.601, 7.746], [-12.42, 5.867, 9.976], [-10.153, 1.95, 9.982], [-7.91, 5.865, 10.014], [-5.649, 1.95, 9.996], [-3.395, 5.861, 9.978], [-1.121, 1.95, 9.999], [-16.93, 5.867, 10.016], [-14.67, 1.96, 9.982], [-10.159, 7.178, 10.043], [-7.888, 3.26, 10.039], [-5.642, 7.172, 10.005], [-3.392, 3.257, 10.017], [-1.125, 7.18, 10.041], [-16.908, 3.263, 10.028], [-14.669, 7.174, 9.999], [-12.416, 3.263, 10.002], [-14.679, 4.556, 10.05], [-12.406, 0.648, 9.998], [-10.17, 4.56, 10.006], [-7.912, 0.645, 10.031], [-5.665, 4.547, 10.044], [-3.38, 0.643, 10.01], [-1.153, 4.549, 10.0], [-16.934, 0.645, 10.042], [-15.785, 3.915, 12.262], [-13.529, 7.829, 12.154], [-11.308, 3.91, 12.166], [-9.048, 7.82, 12.252], [-6.792, 3.905, 12.268], [-4.496, 7.811, 12.17], [-2.287, 3.892, 12.18], [-18.044, 7.81, 12.273], [-13.503, 5.252, 12.282], [-11.276, 1.306, 12.251], [-9.053, 5.204, 12.269], [-6.74, 1.273, 12.272], [-4.521, 5.262, 12.238], [-2.257, 1.324, 12.269], [-18.094, 5.167, 12.209], [-15.714, 1.289, 12.239], [-11.327, 6.489, 12.271], [-9.108, 2.628, 12.233], [-6.76, 6.545, 12.238], [-4.514, 2.543, 12.268], [-2.269, 6.451, 12.229], [-0.006, 2.603, 12.261], [-15.766, 6.534, 12.263], [-13.538, 2.595, 12.25], [-2.139, 7.651, 14.755], [-4.5, 3.968, 14.725], [-5.312, 0.472, 14.913], [-7.387, 5.511, 14.815], [-8.057, 2.08, 14.747], [-10.111, 7.18, 15.018], [-11.29, 3.655, 14.969], [-13.43, 7.895, 14.936], [-14.561, 4.24, 15.015], [-16.745, 1.572, 14.817], [-17.269, 5.964, 14.738], [-1.376, 3.208, 14.887], [-0.29, 0.497, 17.72], [-1.778, 5.185, 17.475], [-3.318, 1.821, 17.342], [-4.875, 6.268, 17.47], [-6.35, 3.122, 17.683], [-7.877, 7.785, 17.642], [-9.264, 4.603, 17.408], [-10.787, 1.487, 17.338], [-12.317, 5.851, 17.228], [-13.96, 2.104, 17.352], [-15.46, 6.835, 17.329], [-16.845, 3.686, 17.668], [-2.569, 7.34, 20.159], [-4.066, 4.079, 20.159], [-5.563, 0.819, 20.159], [-7.077, 5.384, 20.159], [-8.574, 2.123, 20.159], [-10.088, 6.688, 20.159], [-11.586, 3.427, 20.159], [-13.099, 7.992, 20.159], [-14.597, 4.732, 20.159], [-16.094, 1.471, 20.159], [-17.608, 6.036, 20.159], [-1.055, 2.775, 20.159], [-0.298, 0.493, 22.636], [-1.812, 5.058, 22.636], [-3.309, 1.797, 22.636], [-4.823, 6.362, 22.636], [-6.32, 3.101, 22.636], [-7.834, 7.666, 22.636], [-9.331, 4.406, 22.636], [-10.829, 1.145, 22.636], [-12.342, 5.71, 22.636], [-13.84, 2.449, 22.636], [-15.354, 7.014, 22.636], [-16.851, 3.753, 22.636]]}, "work_of_adhesion_is_capped": "The calculated work to part is larger than the metal's own work of cohesion, so the work of adhesion is the latter. The work to part is the interface's, and a margin of under about 0.1 J/m² doesn't settle which would break first.", "run_times": ["search of a film's placings with PET-MAD (144 atoms): 69 s on 16 vCPUs (AMD EPYC).", "r²SCAN+rVV10 relaxation of a slab, 5 runs (48 to 144 atoms): 61 to 494 s each on 16 vCPUs (Intel Xeon)."]}